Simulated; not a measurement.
{"formula": "Tl3LaPr2Te6", "space_group": "C2/m", "property": "effective masses", "method": {"name": "r²SCAN+rVV10 without spin–orbit coupling or phonons, as the bare bands' conductivity masses, averaged over each edge's carriers at 300 K", "program": "Our DFT code and BoltzTraP2 26.3.1", "known_error": "We have no test with 4f electrons in the core, and in our tests against HSE06 with spin–orbit coupling, r²SCAN's mean masses were 8% off for the electrons of 12 semiconductors and 13% off for the holes of nine, which were mostly too light."}, "notes": ["A carrier's mass is the harmonic mean over directions.", "The distance to the next band is the least at one k-point, among the states within 0.1 eV of the edge.", "Spin–orbit coupling on its heavy atoms can change the masses markedly.", "Real 4f levels, which are left out, can lie within the gap, and then take the place of a band edge.", "Coordinates of k are in the reciprocal axes of the conventional cell.", "The remaining notes are on the crystal's structure and ground state.", "Pr is calculated as trivalent, with its 4f electrons held in the core, so their moment and levels are left out. Its PAW file is pslibrary's, regenerated with an added f projector that was set by agreement with VASP.", "Without spin–orbit coupling, a narrow gap in r²SCAN+rVV10 of a compound of Sb, Te, Hg or Tl can be too wide as well as too narrow.", "The ground state's values with spin–orbit coupling are our DFT code's without it, plus the changes that VASP finds in r²SCAN, since our DFT code can't add it with our PAW files that hold 4f electrons in the core."], "values": {"electron_mass_mₑ": 0.63, "electron_masses_by_direction_mₑ": {"along a": 0.45, "along b": 0.47, "normal to the ab plane": 2.4}, "electron_density_of_states_mass_mₑ": 2.0, "effective_density_of_conduction_states_at_300_K_per_cm3": 6.9e+19, "conduction_bottom_at": "zone-boundary point k = (0.5, 0.5, −0.5)", "distance_to_the_next_conduction_band_eV": 0.21, "hole_mass_mₑ": 0.25, "hole_masses_by_direction_mₑ": {"normal to the ab plane": 0.22, "along a": 0.27, "along b": 0.27}, "hole_density_of_states_mass_mₑ": 0.24, "effective_density_of_valence_states_at_300_K_per_cm3": 3e+18, "valence_top_at": "zone-boundary point k = (0, 0, 0.5)", "distance_to_the_next_valence_band_eV": 0.86}, "structure": {"cell": {"a": 7.94, "b": 13.754, "c": 8.484, "beta": 108.17}, "sites": [["Tl", "2a", 0, 0, 0], ["Tl", "4g", 0, 0.3337, 0], ["La", "2d", 0, 0.5, 0.5], ["Pr", "4h", 0, 0.1667, 0.5], ["Te", "4i", 0.2394, 0, 0.725], ["Te", "8j", 0.243, 0.3322, 0.7256]], "relaxed_in": "r²SCAN+rVV10", "starting_structure": "a calculated one from the Alexandria database"}, "ground_state": {"method": "r²SCAN+rVV10", "program": "our DFT code", "energy_above_hull_meV_per_atom": 0, "magnetic_order_without_4f_moments": "none"}, "run_times": {"this_property": ["Our DFT code, r²SCAN+rVV10 single point with band energies, 6 runs (12 atoms, 4×4×4 k-mesh): from 17 s (bands at 275 k-points) to 72 s (bands at 320 k-points) on 16 vCPUs, summing to 3.9 min.", "BoltzTraP2, band interpolation and Boltzmann transport (12 atoms, 4 bands, 764 irreducible k-points): 24 s on 4 vCPUs (AMD EPYC).", "Together these used 63 vCPU-minutes."]}}